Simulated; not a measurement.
{"formula": "FePd4Ag", "space_group": "Pmmm", "property": "magnetocrystalline anisotropy and orbital moments", "method": {"name": "r²SCAN with spin–orbit coupling, in the projected form, by second variation, summed by tetrahedra", "program": "dft", "known_error": "On 20 ferromagnetic metals in our tests, given their measured structures and orders, it had the measured easy direction for 16 and the anisotropy constant within a factor of two for 10, but another order can reverse its sign. r²SCAN has no unique form for spins that can tilt. On 60 random magnets with small cells, in the DFT code but with smearing, older PAW data and coarser k-meshes, the spin–orbit part in its multicollinear form, which we trust less, differed from the projected form's by a median of 21%, and had the other sign for 6. In the projected form, second variation came within 10% of self-consistent runs for 56 of the 58 of those that had both."}, "notes": ["The anisotropy is for 0 K, and includes the dipolar energy. We haven't tested the orbital moments against measurements.", "An element's sites are numbered as they come in the structure.", "The remaining notes are on the crystal's structure and ground state.", "r²SCAN puts the magnetic metals Cr, Fe and Co too low in energy beside many of their compounds, so one that has been made can seem unstable, most of all where that element is among its competing phases.", "r²SCAN can give a metal moments that are too large, or that the real one lacks, and can choose the wrong order."], "caution": "Some of these results are doubtful; see the notes after them.", "structure": {"cell": {"a": 2.794, "b": 3.81, "c": 8.423}, "sites": [["Fe", "1a", 0, 0, 0], ["Pd", "2q", 0, 0, 0.3236], ["Pd", "2t", 0.5, 0.5, 0.1566], ["Ag", "1h", 0.5, 0.5, 0.5]], "relaxed_in": "r²SCAN", "starting_structure": "a calculated one from the Alexandria database"}, "values": {"anisotropy_constant_MJ_per_m3": 0.0035, "anisotropy_energy_meV_per_magnetic_atom": 0.002, "hard_axis": "a", "direction_is_clear_of_the_k_point_error": false, "spin_magnetisation_T": 0.54, "orbital_moments_μB": {"spins along c": {"Fe": 0.071, "Pd1": 0.016, "Pd2": 0.035}, "spins along b": {"Fe": 0.062, "Pd1": 0.018, "Pd2": 0.029}}}, "ground_state": {"method": "r²SCAN", "program": "dft", "energy_above_hull_meV_per_atom": 43, "magnetic_order": "ferromagnetic"}, "notes_on_the_results": {"notes": ["Spin–orbit coupling is added to the collinear state by second variation. In r²SCAN the spin moments within atomic spheres are Fe 3.50, Pd1 0.13, Pd2 0.28 μB.", "The easiest direction comes out as c. Spins along b cost 0.002 meV per magnetic atom more, and along a, the hardest, 0.282. The barrier between the first two is K = 0.004 MJ/m³, to within about 0.073 from the k-points and how they are summed. K is too near its error, so which direction is easier isn't settled.", "In meV per magnetic atom, the energy along b less that along c is made of +0.115 from spin–orbit coupling in second variation with smearing, −0.048 from removing the smearing and −0.065 from the dipolar fields between the atoms (without a sample's shape). Half the change in each element's spin–orbit energy is Fe +0.076, Pd +0.041, Ag +0.011. That splits what two elements cause together equally between them, and would add up to the first part if second order were exact.", "Orbital moments are means over a site's atoms, projected on orthogonalised (Löwdin) atomic orbitals, in second variation, and positive where parallel to the atom's spin.", "The anisotropy field 2|K|/M would be 0.0163 T and the hardness 0.12, but no field, magnetic hardness or energy product is given as a value, since K's sign isn't settled.", "The dipolar part is summed over the spin density of the run without spin–orbit coupling. It leaves out each atom's field on itself, taking an atom to be all the points that lie nearest to it.", "In its projected form, r²SCAN sees the spin density only along the direction that is being tested, so a tilt of the spins away from that direction has no exchange field.", "The finest k-mesh has 4,096 points. The directions' energies are summed on it by tetrahedra, which have no smearing but converge more slowly with the k-mesh. The density, the spin and orbital moments and the elements' shares have a Gaussian smearing of 0.1 eV. The PAW data and the cutoff, of 561 eV, are the defaults of the DFT code."]}, "run_times": {"this_property": ["r²SCAN single point (6 atoms, 512 k-points, spin-polarised): 26 s on 4 vCPUs (Intel Xeon).", "NumPy and SciPy, dipolar sum over the spin density: 3 s on 4 vCPUs (Intel Xeon).", "r²SCAN single point with force-theorem magnetic anisotropy, continued from the converged state (6 atoms, 512 k-points, 4,096-point k-mesh for the non-self-consistent bands, spin-polarised): 3.0 min on 4 vCPUs (Intel Xeon).", "Together these used 14 vCPU-minutes."]}}